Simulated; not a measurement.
{"material": "amorphous SiO₂/largely crystalline HfO₂ with an oxide layer of 50% Be and 50% Tm", "family": "dipole layers between amorphous silica and largely crystalline hafnia", "design": {"dopant": "Be", "codopant": "Tm", "share": 50}, "added_cations_1e14_per_cm2": {"Be": 3.63, "Tm": 3.63}, "method": "Learned potentials made this structure. NEP89 quenched the two films, and PET-MAD relaxed them, and then, with every mass set to 25 u, melted the middle of the stack at 5000 K, held it at 3200 K for 4.5 ps, cooled it to 1400 K in 9 ps and then to 100 K, and relaxed it. r²SCAN in our DFT code at 500 eV (PAW, Γ point, dipole correction) then relaxed it for up to 12 steps, towards 0.12 eV/Å. Atoms tagged 0 stayed where the potentials put them, and those tagged 2 moved as one body. The undoped stacks' and crystalline oxides' values were calculated beforehand in our DFT code, with the same PAW files. A threshold shift is the vacuum step of a blank, which is the same stack with a layer of HfO₂, less this stack's. The learned potential is poor for open 4f shells, so it melted Lu in place of Tm, and only the DFT relaxation tells the two apart. There Tm is trivalent, with its 4f electrons held in the core, so their levels are left out of the gap.", "check_against_measurements": "This method missed its check: for six elements, differences between mean shifts were 0.32 V off, where 0.25 was allowed and predicting no change gives 0.44. That supports a large change's direction, and not its size. The other quantities are unchecked. No measured shift was compared for Be. No measured shift was compared for Tm.", "limits": "There is no silicon channel, gate metal or fixed charge, and the layer was put at the interface by hand. The potentials have no explicit long-range electrostatics. PET-MAD's energies favour large dipoles more than r²SCAN's do, so it probably exaggerates differences between layers. The slab's free faces can set its gap. The melt's height is fixed by an assumed volume for each oxide, which the added thickness mostly repeats.", "note": "This is one small glass. Its step scatters from glass to glass by 0.6 to 1.2 V, depending on the layer, so only the mean of many is a prediction. A state's shares are as our DFT code divides it among the atoms, and another division would give other shares.", "caution": "Some of these results are doubtful; see the notes after them.", "zero_of_the_shifts": "The blank only adds HfO₂ to HfO₂, which should shift nothing, yet its vacuum step lies 0.26 ± 0.05 V from that of the stack with no layer, for an unknown cause. So the zero of these shifts is unsure by about that much, and those from the blank were mostly more negative than the measured ones. This layer's mean shift is negative from the blank and positive from the stack with no layer, so the calculation doesn't show which way it moves a threshold.", "threshold_shift_of_all_cells_V": {"mean": -0.06, "standard_error": 0.083, "cells": 127, "mean_from_the_stack_with_no_layer": 0.203}, "r2SCAN": {"vacuum_step_hafnia_less_silica_eV": -1.486, "slab_gap_eV": 4.338, "highest_filled_state_shares": {"O": 0.93, "Si": 0.01, "Hf": 0.01, "Be": 0.03, "Tm": 0.02}, "lowest_empty_state_shares": {"O": 0.42, "Si": 0.0, "Hf": 0.57, "Be": 0.0, "Tm": 0.01}, "threshold_shift_V": -0.191, "largest_force_left_eV_per_angstrom": 0.105, "dopants": {"Be": {"effective_coordination_number": 3.1, "oxygen_bond_angstrom": 1.575, "share_of_its_oxygens_on_Si": 0.4, "share_of_its_oxygens_on_Hf": 0.3}, "Tm": {"effective_coordination_number": 4.89, "oxygen_bond_angstrom": 2.179, "share_of_its_oxygens_on_Si": 0.33, "share_of_its_oxygens_on_Hf": 0.61}}, "Si_O_Si_bridges": 43, "oxygens_on_one_Si": 10, "O_O_bonds": 0}, "structure_from_the_learned_potentials": {"cell_angstrom": [10.5, 10.5, 28.0], "elements": "O O O O Si O O Si Si Si O O Si O O O O Si Si O O O O O Si Si O Si O O O O O Si Si Si O Si Si Si Si O O O O O O Si O O O O O O O O O O Si Si Si O O Si O O Si O O O Si O O O Hf O O Hf O O O Hf O O Hf O Hf Hf O O O O Hf Hf Hf O O O Hf Hf O O O O O O O Hf Hf Hf Hf O O Hf Hf O O O O Hf O O Hf Hf O Hf O Hf O O O Hf O O O O O O Hf O O O O O Be Be O O Tm Tm Tm O O O O O O Tm O O Be Be", "tags": "010010111110011101101110100110101000000001110010011010100001000001101110212112121222212221121112211222222211111112221111121121121212121222221211111111111111111111", "positions_angstrom": [[6.782, 2.084, 7.295], [8.761, 8.126, 10.71], [2.41, 1.189, 8.092], [6.141, 0.869, 5.055], [0.819, 6.573, 12.273], [6.708, 7.78, 6.324], [4.928, 7.334, 12.167], [0.137, 2.122, 10.544], [10.428, 5.092, 9.606], [5.833, 7.487, 13.541], [1.445, 2.864, 14.191], [4.824, 8.987, 5.176], [7.979, 6.825, 6.742], [5.39, 2.193, 11.733], [4.386, 6.186, 9.765], [0.822, 5.985, 10.712], [10.348, 5.186, 7.977], [2.531, 0.432, 9.537], [8.234, 7.039, 9.614], [9.706, 1.882, 7.698], [1.522, 1.282, 10.477], [7.28, 6.946, 12.8], [8.909, 5.598, 9.969], [5.014, 4.557, 7.492], [5.376, 0.768, 10.945], [10.426, 5.354, 6.362], [1.465, 5.712, 5.91], [1.488, 4.446, 14.583], [2.104, 9.402, 9.154], [2.702, 5.34, 8.188], [0.269, 3.533, 9.768], [10.083, 3.88, 5.805], [10.266, 2.547, 12.011], [9.359, 0.531, 8.532], [7.016, 2.098, 5.682], [4.957, 0.007, 5.784], [5.346, 5.989, 5.234], [6.513, 0.741, 8.152], [1.21, 9.049, 7.816], [5.143, 7.518, 5.843], [9.977, 2.309, 6.151], [6.696, 6.841, 10.059], [8.379, 9.2, 13.079], [1.277, 5.403, 13.307], [9.336, 6.486, 5.866], [7.905, 10.429, 8.171], [3.91, 0.363, 10.352], [2.366, 6.455, 7.061], [0.948, 1.643, 5.816], [6.088, 10.178, 11.826], [6.195, 1.173, 9.622], [7.331, 5.355, 6.931], [1.561, 7.978, 12.601], [8.602, 1.874, 5.342], [4.098, 3.671, 9.892], [1.222, 7.476, 7.606], [6.362, 3.542, 5.282], [3.753, 7.246, 6.707], [2.174, 0.802, 6.496], [5.439, 6.361, 10.961], [5.979, 4.816, 6.212], [10.334, 9.829, 8.091], [5.356, 10.391, 7.381], [4.13, 4.898, 8.809], [1.809, 9.721, 6.468], [3.364, 3.428, 12.562], [4.552, 3.541, 11.48], [3.577, 0.885, 5.676], [9.499, 1.062, 10.039], [5.603, 4.855, 11.7], [8.594, 7.835, 12.303], [8.545, 7.534, 8.062], [7.64, 5.584, 21.118], [6.875, 7.748, 17.029], [2.389, 6.703, 21.415], [10.387, 10.395, 14.11], [2.23, 4.027, 18.425], [9.391, 1.451, 21.416], [1.026, 6.947, 17.082], [7.638, 8.11, 20.926], [7.323, 4.772, 17.917], [4.139, 4.119, 22.515], [4.13, 2.862, 20.932], [5.889, 8.075, 22.878], [2.388, 1.454, 21.416], [2.296, 9.726, 15.609], [5.891, 6.701, 21.41], [4.138, 9.368, 22.513], [2.392, 5.269, 22.945], [9.309, 1.641, 19.311], [9.714, 9.203, 18.301], [0.636, 8.109, 20.929], [7.746, 8.211, 18.783], [2.529, 0.123, 17.326], [0.674, 2.662, 18.806], [5.892, 5.267, 22.938], [0.637, 2.86, 20.934], [2.501, 0.785, 13.073], [4.04, 2.879, 18.649], [5.89, 1.452, 21.415], [9.39, 2.824, 22.886], [2.386, 8.076, 22.884], [5.889, 0.016, 22.941], [2.39, 0.018, 22.942], [4.138, 0.337, 21.122], [7.638, 2.859, 20.93], [4.113, 6.776, 17.182], [1.682, 9.702, 13.752], [7.722, 3.06, 18.823], [9.056, 4.313, 16.416], [4.028, 8.063, 18.771], [4.421, 9.656, 17.615], [8.286, 2.37, 16.967], [0.639, 9.365, 22.513], [7.64, 9.364, 22.511], [9.39, 0.014, 22.943], [2.447, 6.729, 19.266], [2.153, 9.224, 18.718], [5.882, 7.222, 19.306], [9.065, 0.404, 17.472], [9.312, 6.922, 19.302], [7.64, 0.335, 21.124], [2.427, 5.605, 17.173], [6.068, 5.943, 16.725], [9.388, 8.073, 22.881], [0.611, 7.842, 18.771], [9.811, 4.026, 18.341], [7.641, 4.118, 22.511], [7.317, 10.121, 18.248], [9.388, 5.267, 22.94], [4.771, 4.179, 17.186], [0.64, 4.116, 22.518], [2.471, 1.581, 19.299], [5.888, 2.827, 22.883], [6.182, 3.312, 14.318], [0.64, 0.333, 21.123], [0.641, 5.582, 21.124], [2.388, 2.826, 22.888], [9.391, 6.701, 21.411], [4.131, 8.112, 20.928], [7.811, 5.643, 15.623], [4.138, 5.586, 21.123], [5.911, 2.19, 19.14], [8.398, 10.072, 15.821], [6.974, 10.103, 13.05], [6.64, 1.796, 14.443], [0.593, 1.18, 17.368], [5.6, 1.15, 15.363], [9.847, 1.953, 13.826], [4.375, 2.963, 15.352], [6.166, 9.826, 16.24], [6.007, 8.948, 14.174], [5.592, 6.291, 14.623], [3.556, 1.838, 17.012], [0.528, 4.674, 15.9], [9.754, 6.811, 12.746], [2.92, 4.749, 15.325], [7.358, 4.862, 13.707], [8.958, 3.682, 14.505], [7.773, 0.934, 13.751], [8.826, 10.084, 14.326], [2.39, 2.299, 13.021]]}, "structure_after_r2SCAN": {"cell_angstrom": [10.5, 10.5, 28.0], "elements": "O O O O Si O O Si Si Si O O Si O O O O Si Si O O O O O Si Si O Si O O O O O Si Si Si O Si Si Si Si O O O O O O Si O O O O O O O O O O Si Si Si O O Si O O Si O O O Si O O O Hf O O Hf O O O Hf O O Hf O Hf Hf O O O O Hf Hf Hf O O O Hf Hf O O O O O O O Hf Hf Hf Hf O O Hf Hf O O O O Hf O O Hf Hf O Hf O Hf O O O Hf O O O O O O Hf O O O O O Be Be O O Tm Tm Tm O O O O O O Tm O O Be Be", "tags": "010010111110011101101110100110101000000001110010011010100001000001101110212112121222212221121112211222222211111112221111121121121212121222221211111111111111111111", "positions_angstrom": [[6.782, 2.084, 7.295], [8.838, 8.129, 10.65], [2.41, 1.189, 8.092], [6.141, 0.869, 5.055], [0.839, 6.569, 12.204], [6.708, 7.78, 6.324], [4.93, 7.356, 12.109], [0.143, 2.111, 10.547], [10.413, 5.077, 9.594], [5.872, 7.514, 13.455], [1.572, 2.89, 14.171], [4.824, 8.987, 5.176], [7.979, 6.825, 6.742], [5.444, 2.202, 11.707], [4.399, 6.205, 9.726], [0.824, 5.995, 10.644], [10.348, 5.186, 7.977], [2.542, 0.429, 9.53], [8.251, 7.038, 9.596], [9.706, 1.882, 7.698], [1.531, 1.283, 10.458], [7.302, 7.006, 12.677], [8.89, 5.579, 9.966], [5.014, 4.557, 7.492], [5.392, 0.779, 10.919], [10.426, 5.354, 6.362], [1.465, 5.712, 5.91], [1.589, 4.49, 14.5], [2.114, 9.401, 9.148], [2.702, 5.34, 8.188], [0.244, 3.521, 9.766], [10.083, 3.88, 5.805], [10.315, 2.531, 12.024], [9.359, 0.531, 8.532], [7.016, 2.098, 5.682], [4.957, 0.007, 5.784], [5.346, 5.989, 5.234], [6.513, 0.741, 8.152], [1.21, 9.049, 7.816], [5.143, 7.518, 5.843], [9.977, 2.309, 6.151], [6.705, 6.894, 10.013], [8.443, 9.218, 13.005], [1.307, 5.37, 13.186], [9.336, 6.486, 5.866], [7.905, 10.429, 8.171], [3.925, 0.367, 10.341], [2.366, 6.455, 7.061], [0.948, 1.643, 5.816], [6.142, 10.182, 11.759], [6.187, 1.218, 9.599], [7.331, 5.355, 6.931], [1.584, 7.964, 12.533], [8.602, 1.874, 5.342], [4.094, 3.687, 9.914], [1.222, 7.476, 7.606], [6.362, 3.542, 5.282], [3.753, 7.246, 6.707], [2.174, 0.802, 6.496], [5.46, 6.392, 10.909], [5.979, 4.816, 6.212], [10.334, 9.829, 8.091], [5.356, 10.391, 7.381], [4.13, 4.898, 8.809], [1.809, 9.721, 6.468], [3.509, 3.447, 12.635], [4.631, 3.565, 11.473], [3.577, 0.885, 5.676], [9.5, 1.056, 10.042], [5.674, 4.881, 11.631], [8.649, 7.854, 12.238], [8.545, 7.534, 8.062], [7.78, 5.686, 20.915], [7.013, 7.839, 16.849], [2.529, 6.805, 21.211], [10.494, 10.365, 13.995], [2.361, 4.117, 18.258], [9.531, 1.554, 21.213], [1.181, 7.043, 16.874], [7.778, 8.212, 20.723], [7.438, 4.838, 17.721], [4.279, 4.221, 22.311], [4.27, 2.965, 20.728], [6.029, 8.178, 22.674], [2.528, 1.556, 21.213], [2.397, 9.752, 15.502], [6.031, 6.804, 21.206], [4.278, 9.47, 22.309], [2.532, 5.371, 22.741], [9.453, 1.715, 19.118], [9.858, 9.271, 18.081], [0.776, 8.212, 20.725], [7.894, 8.3, 18.59], [2.658, 0.231, 17.173], [0.804, 2.768, 18.605], [6.032, 5.37, 22.735], [0.777, 2.962, 20.73], [2.575, 0.804, 12.992], [4.17, 2.97, 18.424], [6.03, 1.554, 21.211], [9.53, 2.926, 22.683], [2.526, 8.178, 22.681], [6.029, 0.118, 22.738], [2.53, 0.12, 22.739], [4.278, 0.439, 20.919], [7.778, 2.962, 20.727], [4.253, 6.908, 16.992], [1.782, 9.7, 13.655], [7.851, 3.13, 18.624], [9.165, 4.439, 16.273], [4.165, 8.173, 18.58], [4.554, 9.792, 17.476], [8.434, 2.447, 16.766], [0.779, 9.467, 22.31], [7.78, 9.466, 22.308], [9.53, 0.117, 22.74], [2.59, 6.814, 19.067], [2.283, 9.309, 18.536], [6.018, 7.306, 19.111], [9.206, 0.484, 17.312], [9.458, 7.004, 19.103], [7.78, 0.437, 20.921], [2.587, 5.712, 17.017], [6.189, 6.038, 16.552], [9.528, 8.175, 22.677], [0.752, 7.924, 18.562], [9.897, 4.107, 18.208], [7.781, 4.22, 22.308], [7.459, 10.212, 18.099], [9.528, 5.369, 22.737], [4.874, 4.298, 17.009], [0.78, 4.218, 22.314], [2.6, 1.66, 19.088], [6.028, 2.929, 22.679], [6.368, 3.379, 14.161], [0.78, 0.435, 20.92], [0.781, 5.684, 20.921], [2.528, 2.929, 22.685], [9.531, 6.803, 21.208], [4.271, 8.214, 20.725], [7.934, 5.752, 15.438], [4.278, 5.688, 20.92], [6.036, 2.272, 18.949], [8.511, 10.156, 15.68], [7.097, 10.18, 12.931], [6.758, 1.853, 14.268], [0.718, 1.287, 17.153], [5.687, 1.21, 15.141], [9.994, 1.973, 13.884], [4.501, 3.073, 15.102], [6.286, 9.92, 16.095], [6.051, 8.96, 14.101], [5.657, 6.294, 14.503], [3.689, 1.945, 16.791], [0.664, 4.723, 15.831], [9.769, 6.786, 12.693], [3.031, 4.868, 15.164], [7.546, 4.919, 13.522], [9.133, 3.794, 14.373], [7.894, 0.98, 13.612], [8.936, 10.107, 14.197], [2.485, 2.313, 13.0]]}, "notes_on_the_results": {"known_limit": "Where our DFT code holds a lanthanide's 4f shell in the core, it uses pslibrary's PAW files with an added f projector. That projector was set by agreement with VASP, so a repeat in VASP isn't wholly independent. "}, "run_times": ["melt and quench of 2 cells with the learned potential PET-MAD, 64 runs (162 atoms): 2,083 to 5,245 s each on 4 vCPUs (AMD EPYC, Intel Xeon).", "r²SCAN relaxation in our DFT code, 128 runs (162 atoms): 116 to 1,040 s each on 16 vCPUs (AMD EPYC, Intel Xeon).", "HSE06 single point in our DFT code, 4 runs (162 atoms): 441 to 1,067 s each on 16 vCPUs (AMD EPYC, Intel Xeon)."]}